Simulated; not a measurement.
{"formula": "TiAu2Zn2", "space_group": "Cmcm", "property": "Mössbauer parameters", "of": {"nucleus": "197Au"}, "method": {"name": "r²SCAN", "program": "dft", "known_error": "Those of linear gold(I) were 11 to 38% too small, and those of square-planar gold(III) up to 1.9 mm/s off, most of all where the measured one is near zero."}, "notes": ["Spin–orbit coupling is left out, which can move the gradients at and beside Au. In our tests it moved some heavy elements' by next to nothing, and Bi's in Bi₂Se₃ by over half.", "The line was fitted to shifts from −1.47 to +2.45 mm/s, so one outside that range may be further off."], "values": {"sites": {"Au1": {"isomer_shift_mm_per_s": null, "quadrupole_splitting_mm_per_s": -1.05, "Vzz_1e21_V_per_m2": -9.9, "asymmetry": 0.15, "Vzz_axis": "along c"}, "Au2": {"isomer_shift_mm_per_s": null, "quadrupole_splitting_mm_per_s": 0.82, "Vzz_1e21_V_per_m2": 7.32, "asymmetry": 0.59, "Vzz_axis": "along a"}}}, "structure": {"cell": {"a": 4.218, "b": 17.431, "c": 4.311}, "sites": [["Ti", "4c", 0, 0.1483, 0.25], ["Au", "4c", 0, 0.7443, 0.25], ["Au", "4c", 0, 0.9465, 0.25], ["Zn", "4c", 0, 0.3518, 0.25], ["Zn", "4c", 0, 0.5468, 0.25]], "relaxed_in": "r²SCAN", "starting_structure": "a calculated one from the Alexandria database"}, "ground_state": {"method": "r²SCAN", "program": "dft", "energy_above_hull_meV_per_atom": 40, "magnetic_order": "none"}, "notes_on_the_results": {"notes": ["The parameters are for atoms at rest. Velocities are for the γ ray of 77.3 keV. The splitting has the sign of eQVzz, for the ground level's tabulated quadrupole moment Q of +547 mb (Stone, IAEA, INDC(NDS)-0833, 2021). A site's number counts its element's sites in the structure's order.", "At Au1 the isomer shift comes out as +4.15 mm/s.", "At Au2 the isomer shift comes out as +3.40 mm/s.", "By Löwdin's projections in the DFT code, Au1's d orbitals hold 9.66 electrons, and dxy + dx²−y² − (dxz + dyz)/2 − dz² is −0.03, with z along the axis of Vzz; Au2's d orbitals hold 9.67 electrons, and dxy + dx²−y² − (dxz + dyz)/2 − dz² is −0.05, with z along the axis of Vzz. These counts move charge from anions to cations, so they compare only between sites with like neighbours, and to about 0.03 electron. A positive imbalance makes Vzz more positive, but uneven p orbitals, which aren't counted, often outweigh it.", "The isomer shift is against a source in Pt, from the density at the nucleus by a straight line that is fitted to the measured shifts of 12 sites. It misses those by nearly a fifth of their range, so the shift isn't given as a value."]}, "run_times": {"this_property": ["r²SCAN single point with electric field gradients (10 atoms, 2,560 k-points): 3.0 min on 4 vCPUs (Intel Xeon).", "r²SCAN single point with electric field gradients on a coarser k-mesh as a check (10 atoms, 1,200 k-points): 61 s on 4 vCPUs (Intel Xeon).", "r²SCAN single point (10 atoms, 540 k-points): 49 s on 4 vCPUs (AMD EPYC).", "Together these used 19 vCPU-minutes."]}}